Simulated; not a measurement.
{"formula": "Ti3CoIr2GaAl2", "space_group": "Amm2", "property": "magnetic ground state among collinear orders", "method": {"name": "r²SCAN", "program": "dft", "known_error": "On metals of V to Ni other than oxides and halides in our tests, it told rightly whether a magnet has a net moment or is an antiferromagnet in 82 of 96, made strong magnets' net moments 14% too large on average, and gave moments to 13 of 22 that have no magnetic order. Its competing phases and elements may have used any of our builds. Put on one zero, their energies agreed within 0.13 meV per atom in nine of ten, but about one magnetic run in fifty ended in another state."}, "notes": ["The moments are spins alone, and a site's is that within a sphere whose radius is about 0.4 of its atom's shortest bond.", "A label such as Ti1 counts that element's sites, in the structure's order.", "The values with spin–orbit coupling rest on a further run, with no atom moved and the spins started along c. All the others leave it out.", "r²SCAN puts the magnetic metals Cr, Fe and Co too low in energy beside many of their compounds, so one that has been made can seem unstable, most of all where that element is among its competing phases.", "Plain r²SCAN's moments in the antiferromagnetic metals that we tested were about right where the measured ones are large, but 1 to 2 μB too high where those are about 2 μB or less. Plain r²SCAN also gives moments, small or large, to many metals that have no magnetic order."], "caution": "Some of these results are doubtful; see the notes after them.", "values": {"magnetic_order": "antiferromagnetic", "kind_of_order_is_decided_in_this_method": false, "net_moment_μB_per_formula_unit": 0.0, "site_moments_μB": {"Ti1": [0.05, -0.05], "Ti2": [0.06, -0.06], "Co": [0.73, -0.73]}, "with_spin_orbit": {"sizes_of_spin_moments_μB": {"Co": 0.72}}, "without_it_on_the_same_k_points": {"sizes_of_spin_moments_μB": {"Co": 0.73}}, "list_of_orders": [{"order": "parallel spins", "energy_meV_per_magnetic_atom": 0}, {"order": "the ground state's order (spins opposed in none of the Co–Co pairs at 2.99 Å, half at 7.11 Å and all at 7.14 Å)", "energy_meV_per_magnetic_atom": 0.0}, {"order": "spins opposed in none of the Co–Co pairs at 2.99 Å, all at 7.11 Å and none at 7.14 Å", "energy_meV_per_magnetic_atom": 0.5}, {"order": "spins opposed in half of the Co–Co pairs at 2.99 Å, all at 7.11 Å and none at 7.14 Å", "energy_meV_per_magnetic_atom": 46}, {"order": "spins opposed in all of the Co–Co pairs at 2.99 Å, all at 7.11 Å and none at 7.14 Å (0.5 μB on Co)", "energy_meV_per_magnetic_atom": 67}]}, "structure": {"cell": {"a": 2.986, "b": 12.299, "c": 7.141}, "sites": [["Ti", "2a", 0, 0, 0], ["Ti", "4d", 0, 0.1895, 0.4206], ["Co", "2a", 0, 0, 0.6109], ["Ir", "4e", 0.5, 0.169, 0.1094], ["Ga", "2b", 0.5, 0, 0.3407], ["Al", "4e", 0.5, 0.1336, 0.7482]], "relaxed_in": "r²SCAN", "starting_structure": "a calculated one from the Open Quantum Materials Database"}, "ground_state": {"method": "r²SCAN", "program": "dft", "energy_above_hull_meV_per_atom": 58}, "notes_on_the_results": {"notes": ["By their coarse meshes of k-points, the list's energies can be several meV off.", "The magnetic order is undecided, since the lowest states are too close to rank with confidence. One of them has a net moment of 0.5 μB per formula unit, and the values are for another. Spins are parallel out to 5.97 Å, and opposed in half of the Co–Co pairs at 7.11 Å and in all at 7.14 Å. The spins form alternating (011) layers, 6.2 Å apart.", "This is the lowest state found from nine collinear starts. The list's distances and energies, per Co, are from rougher runs with fewer k-points, on the structure relaxed from parallel spins. With the full k-points, and relaxed only where that promised a gain, this state lies 0.4 meV per Co below parallel spins. Relaxing this order promised next to no gain, so its structure is the one to which the parallel start relaxed. The list leaves out further states, from +49 up."]}}